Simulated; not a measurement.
{"formula": "LuCd", "space_group": "Pm-3m", "property": "surface energy and work function", "of": {"face": "(1 1 1)", "termination": "half a plane of Cd, with Lu at 1.05 Å beneath it as cut"}, "method": {"name": "r²SCAN on a slab", "program": "dft", "known_error": "In our r²SCAN tests, work functions were 0.2 eV too low on average and up to 0.7 (37 faces of 16 crystals), and five elements' mean surface energies within 21% of measurement; compounds' are untested."}, "notes": ["The surface stress is rough: in our test on one face of a metal, it went from 0.8 to 1.9 N/m with the mesh and the thickness.", "The cut leaves half of one plane on each side, and a face that ends in a whole plane can have very different values.", "The cut breaks 26.1 Lu–Cd (3.15 Å), 13.1 Cd–Cd (3.64 Å) and 13.1 Lu–Lu (3.64 Å) bonds per nm², for the two new faces together.", "The slab is bare and stoichiometric. A learned potential (PET-OMat) chose its cut and starting positions, from which r²SCAN relaxed it. A reconstruction may have been missed, and no other thickness was tried."], "values": {"surface_energy_J_per_m2": 1.32, "work_function_eV": 3.46, "tensile_surface_stress_averaged_over_directions_N_per_m": 1.1, "outer_atoms_move_out_from_slab_middle_A": {"Cd": -0.22}}, "structure": {"cell": {"a": 3.643}, "sites": [["Lu", "1a", 0, 0, 0], ["Cd", "1b", 0.5, 0.5, 0.5]], "relaxed_in": "r²SCAN", "starting_structure": "a calculated one from the Materials Project", "slab": {"atoms": 28, "thickness_A": 14.7, "surface_cell": {"a": 5.15, "b": 8.92, "gamma": 90.0}}}, "ground_state": {"method": "r²SCAN", "program": "dft", "energy_above_hull_meV_per_atom": 0, "magnetic_order": "none"}, "notes_on_the_results": {"notes": ["Another cut of this face gives 1.33 J/m², as the mean of its two sides."]}, "run_times": {"this_property": ["The learned potential PET-OMat, first guess at the structure, which DFT may not use (2 atoms): 7 s on 4 vCPUs (Intel Xeon).", "The learned potential PET-OMat, screening and relaxations of candidate slabs, 3 runs (at most 112 atoms): from 30 s (1 face) to 39 s (7 faces) on 16 vCPUs (AMD EPYC), summing to 1.7 min.", "r²SCAN relaxation in a fixed cell, 3 runs (cell with vacuum): from 13 s (14 atoms, 49 k-points, 4 steps) to 66 s (28 atoms, 35 k-points, 6 steps) on 16 vCPUs (AMD EPYC), summing to 95 s.", "r²SCAN relaxation in a fixed cell (8 atoms, 100 k-points, cell with vacuum, 4 steps): 24 s on 4 vCPUs (AMD EPYC).", "r²SCAN single point, 2 runs (cell with vacuum): 16 s (12 atoms, 165 k-points) and 64 s (28 atoms, 77 k-points) on 16 vCPUs (AMD EPYC).", "r²SCAN single point, 6 runs: from 12 s (2 atoms, 4,050 k-points) to 84 s (4 atoms, 2,387 k-points) on 4 vCPUs (AMD EPYC), summing to 3.9 min.", "Together these used 91 vCPU-minutes.", "These runs were for 4 cuts of its faces together."]}}